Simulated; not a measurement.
{"formula": "YNi2Si2", "space_group": "I4/mmm", "property": "relaxed structure and formation energy", "method": {"name": "r²SCAN", "program": "dft", "known_error": "On alloys and other crystals with few anions or none in our tests, it missed measured formation enthalpies by 0.05 eV per atom and volumes by 1.5% on average."}, "notes": ["A learned potential took the relaxation's first steps, and DFT finished it. No distortion of lower symmetry was looked for, except any that an order of spins or orbitals brings, so the crystal may be unstable against one.", "The hull is built from a list of measured and predicted phases of these elements, in the same method. Most of those were relaxed by a learned potential and then loosely by DFT, which in a few left the potential's cell as it was.", "In our tests the cohesive energies of 22 transition metals missed by 0.4 eV per atom on average, and a compound carries its elements' errors in proportion.", "The states at the Fermi level are averaged over about 0.1 eV.", "The formation energy is relative to hcp Y (ferromagnetic in r²SCAN, unlike the real metal; the moments lower it by about 40 meV per atom), ferromagnetic fcc Ni and diamond Si."], "caution": "Some of these results are doubtful; see the notes after them.", "structure": {"cell": {"a": 3.954, "c": 9.462}, "sites": [["Y", "2a", 0, 0, 0], ["Ni", "4d", 0, 0.5, 0.25], ["Si", "4e", 0, 0, 0.3715]], "relaxed_in": "r²SCAN", "before_relaxation": {"source": "a measured one from the Crystallography Open Database", "space_group": "I4/mmm", "cell": {"a": 3.959, "c": 9.55}, "sites": [["Y", "2a", 0, 0, 0], ["Ni", "4d", 0, 0.5, 0.25], ["Si", "4e", 0, 0, 0.37]]}}, "values": {"formation_energy_eV_per_atom": -0.873, "energy_above_hull_meV_per_atom": 0, "cohesive_energy_eV_per_atom": 5.43, "band_gap_eV": 0.0, "states_at_fermi_level_per_eV_per_atom": 0.58, "unenhanced_sommerfeld_coefficient_mJ_per_K2_per_mol_of_atoms": 1.37, "density_g_per_cm3": 5.89, "volume_Å3_per_atom": 14.79, "magnetic_order": "none", "dimensions_of_bonding": 3, "is_polar": false, "nearest_neighbours_Å": {"Ni–Si": 2.29, "Y–Si": 3.05}, "neighbours": {"Y": "8 Si at 3.05 Å and 8 Ni at 3.08 Å [2 more Si at 3.52 Å]", "Ni": "4 Si at 2.29 Å, 4 Ni at 2.80 Å and 4 Y at 3.08 Å", "Si": "4 Ni at 2.29 Å, 1 Si at 2.43 Å and 4 Y at 3.05 Å [1 more Y at 3.52 Å]"}, "shortest_distances_of_other_pairs_Å": {"Y–Y": 3.95}, "lowest_mixture_of_other_formulas": [{"formula": "YNi3Si2", "space_group": "C2/m", "share_of_atoms": 0.6, "formation_energy_eV_per_atom": -0.774, "structure_is_from": "Alexandria"}, {"formula": "YNiSi2", "space_group": "Cmcm", "share_of_atoms": 0.4, "formation_energy_eV_per_atom": -0.872, "structure_is_from": "the Materials Project"}], "energy_above_that_mixture_meV_per_atom": -60}, "measured": ["Measured at an unlisted temperature: a = 3.959 Å and c = 9.550 Å (Das et al., Journal of the Less-Common Metals 171, L13, 1991; COD 1537760). The relaxed volume is 1.2% smaller. In the measured cell, the relaxed fractional coordinates put every atom within 0.02 Å of its measured place.", "Measured: volume 14.97 Å³/atom (diffraction)."], "notes_on_the_results": {"notes": ["Another structure of this formula, one built by analogy with a form of YPt₂Si₂, in space group P4/nmm, lies 5 meV per atom above the crystal, which counts as a tie, and has nearly the same volume.", "The relaxed crystal is itself among the listed phases, one from the Materials Project, and the Materials Project or the COD lists a sample in its space group.", "No lower state came from starting with parallel or opposed spins."]}, "run_times": {"relaxation_and_ground_state": ["r²SCAN single point, 11 runs: from 3 s (5 atoms, 512 k-points, light settings) to 43 s (10 atoms, 256 k-points, spin-polarised, light settings) on 4 vCPUs, summing to 4.5 min.", "r²SCAN relaxation (5 atoms, 512 k-points, 5 steps): 17 s on 4 vCPUs (Intel Xeon).", "r²SCAN single point with band energies (5 atoms, 600 k-points, bands at 284 k-points): 8 s on 4 vCPUs (AMD EPYC).", "Together these used 19 vCPU-minutes."]}}